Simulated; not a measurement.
{"formula": "K2CoBr4", "space_group": "P2_1/m", "property": "band gap", "method": {"name": "HSE06, without phonons or spin–orbit coupling", "program": "dft", "known_error": "In our tests on 44 magnetic insulators of 3d metals, HSE06 missed the measured gap, mostly an edge of absorption, by 0.7 eV on average, and was usually too wide."}, "notes": ["Whether the gap is direct is judged in the zone of the magnetic cell, which is twice as large as the crystal's primitive cell and folds its bands.", "Excitations within a partly filled d shell can absorb light far below this gap.", "The remaining notes are on the crystal's structure and ground state.", "r²SCAN+U+rVV10 can choose the wrong magnetic order, or give one to a crystal that really has none."], "structure": {"cell": {"a": 7.205, "b": 7.317, "c": 8.978, "beta": 108.64}, "sites": [["K", "2e", 0.2162, 0.25, 0.0507], ["K", "2e", 0.272, 0.25, 0.5712], ["Co", "2e", 0.7806, 0.25, 0.2033], ["Br", "2e", 0.5819, 0.25, 0.374], ["Br", "2e", 0.6003, 0.25, 0.9255], ["Br", "4f", -0.0044, 0.4955, 0.7363]], "relaxed_in": "r²SCAN+U+rVV10 (U = 2.3 eV on Co)", "starting_structure": "a calculated one from the Alexandria database"}, "values": {"band_gap_eV": 4.24, "gap_type": "indirect", "least_direct_gap_eV": 4.31, "sizes_of_the_largest_moments_within_atomic_spheres_μB": {"Co": 2.6}}, "ground_state": {"method": "r²SCAN+U+rVV10", "program": "dft", "energy_above_hull_meV_per_atom": 0, "band_gap_eV": 3.28, "magnetic_order": "antiferromagnetic"}, "run_times": {"this_property": ["HSE06 single point with band energies (28 atoms, 9 k-points, bands at 9 k-points, spin-polarised): 2.2 min on 32 vCPUs (Intel Xeon)."]}}